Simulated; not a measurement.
{"formula": "Sr4SbPO", "space_group": "I4mm", "property": "electronic permittivity and Born charges", "method": {"name": "HSE06 perturbation theory, with the ions held, on the structure from r²SCAN+rVV10", "program": "dft", "known_error": "In our tests of HSE06 on 19 crystals without moments, the electronic permittivity was typically 2% from the measured one, and at worst 35% too low."}, "notes": ["The indices and the reflectance, at normal incidence, hold well below the gap and above the vibrations, and the polarisability is by Clausius and Mossotti's relation. A single permittivity is a mean over directions, and the single index and the reflectance follow from the mean electronic permittivity. The principal indices are listed lowest first, and the birefringence is their spread.", "Tensors have x along a and y in the plane of a and b, and a Born tensor is that of the atom at its site's listed position, with a row for each direction of the field. An element's sites are numbered in the structure's order.", "The structure's stability wasn't tested in HSE06.", "The values leave out spin–orbit coupling.", "The remaining notes are on the crystal's structure and ground state.", "The gap in r²SCAN+rVV10 is typically 20 to 30% too narrow, by our tests.", "With spin–orbit coupling a gap in r²SCAN+rVV10 is usually too narrow, so it needn't be nearer the real one than the gap without."], "caution": "Some of these results are doubtful; see the notes after them.", "values": {"electronic_permittivity": 6.58, "refractive_index": 2.56, "principal_refractive_indices": [2.524, 2.584, 2.584], "birefringence": 0.061, "reflectance_below_the_gap": 0.193, "electronic_polarisability_Å3_per_formula_unit": 30.9, "electronic_permittivity_tensor": [[6.68, 0, 0], [0, 6.68, 0], [0, 0, 6.37]], "born_charges_e": [{"site": "Sr1", "mean": 2.42, "tensor": [[2.38, 0, 0], [0, 2.38, 0], [0, 0, 2.49]]}, {"site": "Sr2", "mean": 2.24, "tensor": [[2.35, 0, 0], [0, 2.35, 0], [0, 0, 2.01]]}, {"site": "Sr3", "mean": 2.33, "tensor": [[2.61, 0, 0], [0, 2.11, 0], [0, 0, 2.26]]}, {"site": "Sb", "mean": -3.0, "tensor": [[-3.08, 0, 0], [0, -3.08, 0], [0, 0, -2.85]]}, {"site": "P", "mean": -3.27, "tensor": [[-3.17, 0, 0], [0, -3.17, 0], [0, 0, -3.48]]}, {"site": "O", "mean": -3.04, "tensor": [[-3.21, 0, 0], [0, -3.21, 0], [0, 0, -2.7]]}]}, "structure": {"cell": {"a": 4.847, "c": 16.954}, "sites": [["Sr", "2a", 0, 0, 0], ["Sr", "2a", 0, 0, 0.3536], ["Sr", "4b", 0, 0.5, 0.1599], ["Sb", "2a", 0, 0, 0.8045], ["P", "2a", 0, 0, 0.5336], ["O", "2a", 0, 0, 0.1452]], "relaxed_in": "r²SCAN+rVV10", "starting_structure": "a calculated one from the Open Quantum Materials Database"}, "ground_state": {"method": "r²SCAN+rVV10", "program": "dft", "energy_above_hull_meV_per_atom": 2, "magnetic_order": "none"}, "notes_on_the_results": {"notes": ["Those differ slightly, which adds to the error of any difference between the runs, and can by itself fail a check.", "The field's first k-mesh was too coarse, so HSE06's response is from a finer one.", "Where the gap without exact exchange is narrow or closed, as it is here, HSE06's electronic permittivity can be far off."]}, "run_times": {"this_property": ["HSE06 single point (7 atoms, 32 k-points): 14 s on 16 vCPUs (AMD EPYC).", "HSE06 DFPT permittivity and Born charges with their ground state (7 atoms, 32 k-points): 6.7 min on 16 vCPUs (AMD EPYC).", "r²SCAN DFPT permittivity and Born charges with their ground state (7 atoms, 32 k-points): 56 s on 4 vCPUs (AMD EPYC).", "r²SCAN DFPT permittivity and Born charges with their ground state (7 atoms, 72 k-points, 576-point k-mesh for the density and further k-points of its own for the field's response): 2.8 min on 4 vCPUs (AMD EPYC).", "HSE06 DFPT permittivity and Born charges with their ground state (7 atoms, 147 k-points, further k-points of its own for the field's response): 3.7 min on 32 vCPUs (AMD EPYC).", "Together these used 4.1 vCPU-hours."]}}